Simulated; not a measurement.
{"host": "amorphous Ta₂N", "what": "The cells of an amorphous conductor, as hosts for diffusing guests.", "lab_check": "Only four hosts' densities were compared with measured ones, and with no pass mark. The main method's was 3% under that of Ta–Si–N (from Pokela et al.'s atomic density, 1991), 7% over that of Ni–P (Ogi et al., 2002), 0.2% under that of CuZr (as quoted in arXiv:2508.11989), and 3% under that of Pd₄Si (as quoted by Rodríguez et al., 2022).", "method": "Plane-wave PAW r²SCAN, with a Gaussian smearing of 0.1 eV. The lattices and values are on a shifted 2×2×2 mesh, and the atoms were last relaxed at the one k-point (¼, ¼, ¼). PBEsol's and RPBE's densities only scale those cells to the same pressure. The states at the Fermi level are a mean over 0.5 eV, of both spins. Neighbours lie within 0.45 Å of the sum of the two covalent radii.", "cells": "3 periodic cells with no surface, chosen from four or five for a low energy and no strong Bragg peak, though so small a cell can be partly ordered or demixed. Learned potentials quenched them from the melt (NEP89, under 1 GPa, at about 600 K/ps; PET-MAD-S 1.6 at about 3000 K/ps), with springs to keep hot anions from pairing. The learned PET-MAD-S 1.6 annealed each briefly and kept whichever of 460 or more local disturbances, swaps of unlike atoms among them, lowered it, and r²SCAN relaxed it to about zero stress. Such a glass can still settle further, and a deposited film can be more porous, less pure or crystalline.", "atoms_in_a_cell": {"N": 36, "Ta": 72}, "in_r²SCAN_without_spin": {"density_g_cm3": 14.87, "one_cell's_rough_bulk_modulus_GPa": 240, "states_at_the_Fermi_level_per_eV_and_atom": 0.42, "mean_Bader_charges_e": {"N": -1.76, "Ta": 0.88}}, "density_g_cm3": {"r²SCAN": 14.87, "PBEsol": 15.1, "RPBE": 14.44}, "neighbours_in_r²SCAN": {"Ta around N": {"count": 5.6, "mean_Å": 2.19}, "N around Ta": {"count": 2.8, "mean_Å": 2.19}, "Ta around Ta": {"count": 11.87, "mean_Å": 3.11}}, "cells_in_r²SCAN_Å": [{"lattice": [[11.782, -0.031, 0.163], [-0.03, 11.461, 0.041], [0.162, 0.041, 11.256]], "atoms": "N 9.43 10.85 4.07; N 10.44 8.59 5.50; N 4.41 3.29 9.41; N 0.87 5.72 10.27; N 8.78 5.17 3.85; N 2.52 10.91 6.33; N 11.82 0.33 7.57; N 6.27 10.57 2.17; N 0.08 2.52 5.00; N 7.95 9.60 10.61; N 5.59 3.33 4.34; N 4.42 6.99 6.02; N 9.17 3.94 11.37; N 4.81 9.49 7.67; N 7.43 4.02 9.03; N 1.21 2.90 7.37; N 2.02 8.11 7.41; N 2.45 10.40 2.36; N 5.56 1.97 1.72; N 9.54 8.27 2.64; N 11.05 1.32 2.33; N 5.19 8.62 10.28; N 7.87 7.71 4.40; N 7.66 8.19 8.32; N 10.36 10.38 10.57; N 2.81 2.80 2.34; N 6.20 6.67 0.96; N 2.48 6.59 2.54; N 3.22 4.48 5.92; N 0.67 1.09 10.87; N 10.86 7.70 10.42; N 8.33 10.55 6.45; N 11.39 5.78 5.33; N 3.66 1.36 0.06; N 6.18 0.35 7.86; N 11.18 4.10 2.84; Ta 4.87 6.65 10.72; Ta 1.71 8.52 2.74; Ta 0.84 2.72 2.89; Ta 5.81 7.65 4.62; Ta 2.66 11.48 10.17; Ta 0.49 9.30 10.66; Ta 8.48 0.92 5.17; Ta 4.58 9.87 3.28; Ta 4.43 7.29 2.19; Ta 6.16 10.26 9.47; Ta 3.14 6.19 4.51; Ta 6.21 10.43 6.04; Ta 10.89 7.26 1.42; Ta 6.16 0.90 3.34; Ta 0.69 7.15 8.80; Ta 8.43 8.45 6.44; Ta 0.65 7.74 5.77; Ta 9.44 8.83 9.26; Ta 1.60 10.63 4.37; Ta 9.13 0.51 2.22; Ta 1.09 4.34 5.74; Ta 5.77 5.02 2.73; Ta 9.42 4.73 1.96; Ta 7.72 9.77 3.49; Ta 7.57 3.41 4.09; Ta 10.90 9.46 3.63; Ta 6.37 9.02 0.79; Ta 10.49 10.45 6.56; Ta 3.42 9.43 0.54; Ta 3.03 4.74 1.74; Ta 7.31 5.03 11.08; Ta 2.86 4.83 9.95; Ta 11.10 0.75 4.31; Ta 6.25 2.08 9.20; Ta 3.44 8.98 5.94; Ta 0.33 4.63 0.68; Ta 0.63 11.28 1.52; Ta 10.12 5.82 10.33; Ta 5.77 7.61 7.59; Ta 10.77 2.20 7.08; Ta 5.56 4.85 8.73; Ta 3.93 0.55 5.04; Ta 11.23 0.43 9.51; Ta 9.90 6.92 4.34; Ta 8.06 6.12 8.50; Ta 0.57 5.83 3.22; Ta 7.77 7.07 2.27; Ta 4.02 11.48 7.77; Ta 5.33 4.89 5.90; Ta 3.33 0.83 2.21; Ta 10.62 2.29 0.52; Ta 1.94 7.00 0.39; Ta 1.89 2.39 0.28; Ta 5.93 1.93 6.21; Ta 3.08 6.08 7.42; Ta 10.51 5.53 7.29; Ta 10.27 3.89 4.81; Ta 8.32 0.56 7.89; Ta 7.55 2.51 1.07; Ta 3.39 3.02 7.63; Ta 8.10 3.38 7.00; Ta 8.54 0.25 10.63; Ta 5.46 0.31 0.43; Ta 1.45 1.26 6.17; Ta 7.85 5.80 5.62; Ta 4.81 3.21 0.21; Ta 3.59 3.19 4.25; Ta 9.29 9.46 0.91; Ta 1.24 10.14 7.81; Ta 0.47 4.05 8.83; Ta 3.28 8.69 9.15; Ta 9.28 2.95 9.47"}, {"lattice": [[11.527, -0.131, -0.171], [-0.134, 11.63, 0.143], [-0.184, 0.15, 11.199]], "atoms": "N 0.40 5.63 10.54; N 8.74 11.56 11.14; N 3.71 1.40 4.68; N 9.27 9.76 6.60; N 6.25 7.51 5.36; N 5.66 9.38 10.61; N 7.08 5.36 8.95; N 2.71 10.30 1.59; N 0.51 8.09 5.34; N 0.12 2.42 8.12; N 7.03 0.87 2.80; N 6.67 2.79 9.59; N 9.02 7.51 0.83; N 8.53 10.51 4.04; N 11.20 9.84 3.46; N 0.55 0.24 0.20; N 10.29 10.40 9.24; N 11.35 1.99 4.82; N 5.15 4.44 0.77; N 4.29 2.09 0.03; N 8.45 2.65 6.06; N 9.15 1.38 8.70; N 3.36 7.38 8.22; N 8.53 3.67 0.55; N 1.10 11.42 8.87; N 3.02 9.32 5.77; N 4.73 4.02 6.25; N 4.04 7.94 1.89; N 9.82 4.50 9.25; N 0.19 8.79 1.27; N 1.03 5.96 6.93; N 2.25 4.27 2.87; N 2.47 2.89 6.57; N 10.43 3.15 2.34; N 10.29 7.70 9.60; N 8.00 4.47 3.48; Ta 0.18 5.22 3.14; Ta 6.83 8.81 8.82; Ta 6.62 4.56 10.90; Ta 4.26 11.02 5.27; Ta 5.10 6.52 9.07; Ta 2.06 6.51 5.21; Ta 6.78 3.67 5.33; Ta 0.47 9.22 9.50; Ta 10.14 1.63 6.70; Ta 9.02 4.46 7.36; Ta 1.87 1.95 0.28; Ta 10.65 1.22 1.15; Ta 8.57 10.94 8.06; Ta 0.75 3.82 9.49; Ta 4.62 1.20 9.48; Ta 3.87 9.09 9.52; Ta 8.72 5.59 1.68; Ta 7.18 6.51 7.08; Ta 9.73 3.49 4.44; Ta 0.91 2.62 3.04; Ta 11.22 5.98 8.40; Ta 9.43 7.96 7.61; Ta 2.22 8.35 0.78; Ta 10.04 8.98 4.90; Ta 11.02 0.79 9.37; Ta 1.22 10.10 5.05; Ta 3.62 4.06 10.21; Ta 8.36 11.34 1.90; Ta 8.27 1.97 10.60; Ta 1.56 8.14 7.30; Ta 5.75 4.03 8.14; Ta 5.99 4.79 2.72; Ta 11.15 6.87 0.27; Ta 6.88 7.74 0.33; Ta 0.56 7.92 3.20; Ta 6.12 10.58 3.36; Ta 10.77 6.21 5.54; Ta 3.26 9.12 3.43; Ta 5.44 1.91 3.68; Ta 5.77 11.02 7.52; Ta 3.83 3.22 1.81; Ta 8.44 8.58 2.61; Ta 4.44 6.35 0.57; Ta 8.15 2.56 2.32; Ta 3.15 0.38 2.77; Ta 4.57 1.89 6.55; Ta 2.19 6.65 9.82; Ta 4.96 5.87 5.32; Ta 4.75 9.92 1.01; Ta 7.71 0.79 5.02; Ta 6.66 11.13 10.40; Ta 3.18 3.70 4.68; Ta 5.87 7.73 3.19; Ta 5.79 1.01 1.01; Ta 2.21 11.20 10.70; Ta 8.47 6.54 9.84; Ta 2.66 10.84 7.60; Ta 7.29 9.29 5.70; Ta 1.82 4.97 0.91; Ta 11.21 10.63 7.11; Ta 9.14 9.50 10.76; Ta 7.32 1.84 7.81; Ta 0.49 3.87 6.37; Ta 10.58 3.98 0.15; Ta 4.57 8.34 6.68; Ta 0.64 10.69 2.03; Ta 10.53 0.17 4.03; Ta 2.16 1.74 8.33; Ta 1.74 1.23 5.38; Ta 2.89 4.81 7.46; Ta 3.27 6.17 2.99; Ta 8.15 6.37 4.47"}, {"lattice": [[11.595, 0.011, 0.144], [0.013, 11.574, 0.239], [0.139, 0.24, 11.283]], "atoms": "N 1.55 7.11 8.49; N 5.21 6.35 7.17; N 3.69 6.94 9.95; N 6.48 1.74 0.88; N 8.28 2.13 3.47; N 10.85 11.33 10.97; N 6.40 7.65 3.72; N 9.31 7.61 1.25; N 0.82 3.69 10.60; N 9.50 1.04 7.74; N 1.56 6.41 0.33; N 0.29 10.92 7.78; N 2.47 10.56 5.33; N 7.29 2.87 6.44; N 2.54 3.40 4.65; N 9.90 7.96 3.92; N 7.96 9.95 2.53; N 2.75 9.50 8.53; N 5.08 9.12 7.04; N 0.42 5.11 5.06; N 1.86 1.70 8.13; N 10.30 2.77 5.76; N 10.78 5.11 1.51; N 4.69 2.09 9.73; N 0.91 7.32 3.87; N 8.40 11.30 5.82; N 8.57 5.35 11.13; N 3.77 1.27 6.02; N 5.10 4.39 1.67; N 10.14 4.68 8.60; N 8.09 11.32 11.30; N 5.42 3.80 4.24; N 6.45 4.25 10.16; N 3.60 4.43 10.46; N 4.24 9.07 4.19; N 1.91 0.74 10.78; Ta 11.52 9.09 3.15; Ta 5.43 7.94 10.74; Ta 4.96 0.68 2.19; Ta 4.54 8.01 2.32; Ta 0.43 10.74 5.30; Ta 6.28 3.00 8.46; Ta 4.69 2.83 0.25; Ta 2.34 8.27 5.03; Ta 10.54 4.74 10.83; Ta 5.44 2.35 5.60; Ta 7.10 9.75 6.41; Ta 11.18 7.28 0.51; Ta 10.33 5.30 6.45; Ta 1.87 7.69 1.93; Ta 6.49 7.73 8.23; Ta 8.17 5.30 9.05; Ta 9.30 0.81 9.78; Ta 9.49 1.16 4.72; Ta 4.48 10.86 5.85; Ta 2.34 1.26 1.41; Ta 11.36 0.39 2.78; Ta 3.50 5.61 0.89; Ta 3.66 10.31 0.49; Ta 11.58 1.43 7.04; Ta 6.75 3.10 2.52; Ta 7.82 10.01 9.42; Ta 6.40 9.93 0.77; Ta 1.01 8.93 7.55; Ta 7.32 0.65 7.32; Ta 0.40 3.11 4.38; Ta 2.74 10.32 3.17; Ta 0.37 3.63 8.47; Ta 6.15 9.97 3.65; Ta 2.60 3.04 6.70; Ta 2.58 2.60 9.97; Ta 5.01 5.44 9.19; Ta 8.68 3.98 4.55; Ta 9.04 7.93 7.53; Ta 8.11 3.14 11.11; Ta 8.68 7.60 10.56; Ta 2.35 8.47 10.35; Ta 6.91 5.13 6.64; Ta 4.21 5.09 5.71; Ta 3.73 3.34 2.97; Ta 2.13 5.49 3.86; Ta 6.45 5.40 0.44; Ta 9.11 3.05 7.61; Ta 6.28 0.80 10.26; Ta 11.04 7.93 5.68; Ta 8.29 6.91 4.72; Ta 11.00 5.91 3.48; Ta 1.89 11.30 9.16; Ta 10.02 2.98 2.24; Ta 5.80 5.62 3.32; Ta 4.82 10.14 8.90; Ta 9.81 10.66 7.30; Ta 7.44 7.82 1.99; Ta 4.17 1.11 8.04; Ta 5.31 7.71 5.44; Ta 1.97 5.55 9.85; Ta 11.09 6.67 8.83; Ta 9.44 9.81 0.98; Ta 10.80 9.56 9.72; Ta 1.06 4.05 1.41; Ta 8.65 5.39 2.00; Ta 11.44 1.76 11.38; Ta 2.50 1.18 4.40; Ta 8.01 0.56 1.89; Ta 1.55 5.80 6.79; Ta 3.58 7.66 7.83; Ta 0.79 10.30 0.60; Ta 9.14 9.93 4.28"}], "run_times": ["r²SCAN relaxations of a host's cell, and its pressures in PBEsol and RPBE, in the DFT code, 3 runs (108 atoms): 60 to 83 s each on one H200.", "r²SCAN relaxations of a host's cell, and its pressures in PBEsol and RPBE, in the DFT code (108 atoms): 71 s on one H100.", "a search for open vacancies on the learned potential PET-MAD-S 1.6, 3 runs (108 atoms): 1,926 to 2,258 s each on 8 vCPUs (AMD EPYC).", "a search for paths on the learned potential PET-MAD-S 1.6, 3 runs (107 atoms): 2,163 to 2,768 s each on 4 vCPUs (AMD EPYC).", "r²SCAN relaxations and elastic bands in the DFT code, for a hop into a vacancy, 11 runs (107 atoms): 33 to 102 s each on one H200.", "r²SCAN relaxations and elastic bands in the DFT code, for a hop into a vacancy (107 atoms): 47 s on one H100.", "searches for lower electronic states, and single points in r²SCAN, PBEsol and RPBE, in the DFT code (108 atoms): 56 s on one H100.", "searches for lower electronic states, and single points in r²SCAN, PBEsol and RPBE, in the DFT code, 2 runs (108 atoms): 59 to 64 s each on one H200.", "r²SCAN relaxations at two volumes in the DFT code (108 atoms): 14 s on one H200."]}